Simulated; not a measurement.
{"formula": "KBeInCl4", "space_group": "P2_1/m", "property": "electric field gradients and quadrupole couplings", "method": {"name": "r²SCAN+rVV10", "program": "dft", "known_error": "In our tests on 74 crystals, 83 quadrupole couplings of various elements lay typically 10% from the measured ones, and within 25% four times in five, though small ones can be far off."}, "notes": ["The gradients are for atoms at rest. Vzz is the tensor's principal value of largest size. A coupling is the size of eQVzz/h, for the isotope's tabulated quadrupole moment Q (Stone, IAEA, INDC(NDS)-0833, 2021). A site's number counts its element's sites in the structure's order.", "Spin–orbit coupling is left out, which can move the gradients at and beside In. In our tests it moved some heavy elements' by next to nothing, and Bi's in Bi₂Se₃ by over half.", "The remaining notes are on the crystal's structure and ground state.", "The gap of a halide in r²SCAN+rVV10 is typically 25 to 35% too narrow, by our tests."], "structure": {"cell": {"a": 6.345, "b": 6.669, "c": 8.917, "beta": 109.44}, "sites": [["K", "2e", 0.2049, 0.25, 0.0261], ["Be", "2e", 0.8241, 0.25, 0.2251], ["In", "2e", 0.315, 0.25, 0.5831], ["Cl", "2e", 0.5978, 0.25, 0.3383], ["Cl", "2e", 0.677, 0.25, 0.9839], ["Cl", "4f", -0.0257, 0.5064, 0.712]], "relaxed_in": "r²SCAN+rVV10", "starting_structure": "a calculated one from the Alexandria database"}, "values": {"sites": {"K": {"Vzz_1e21_V_per_m2": -1.33, "asymmetry": 0.51, "isotope": "39K", "quadrupole_coupling_size_MHz": 1.95, "highest_NQR_line_MHz": 1.01}, "Be": {"Vzz_1e21_V_per_m2": -0.04, "asymmetry": 0.11, "isotope": "9Be", "quadrupole_coupling_size_MHz": 0.052, "highest_NQR_line_MHz": 0.026}, "In": {"Vzz_1e21_V_per_m2": 1.21, "asymmetry": 0.38, "isotope": "115In", "quadrupole_coupling_size_MHz": 22.5, "highest_NQR_line_MHz": 3.71}, "Cl1": {"Vzz_1e21_V_per_m2": 8.77, "asymmetry": 0.36, "Vzz_axis": "towards a neighbouring Be", "isotope": "35Cl", "quadrupole_coupling_size_MHz": 17.3, "highest_NQR_line_MHz": 8.85}, "Cl2": {"Vzz_1e21_V_per_m2": 7.96, "asymmetry": 0.04, "Vzz_axis": "towards a neighbouring Be", "isotope": "35Cl", "quadrupole_coupling_size_MHz": 15.7, "highest_NQR_line_MHz": 7.86}, "Cl3": {"Vzz_1e21_V_per_m2": 5.67, "asymmetry": 0.26, "Vzz_axis": "towards a neighbouring Be", "isotope": "35Cl", "quadrupole_coupling_size_MHz": 11.2, "highest_NQR_line_MHz": 5.67}}}, "ground_state": {"method": "r²SCAN+rVV10", "program": "dft", "energy_above_hull_meV_per_atom": 0, "magnetic_order": "none"}, "notes_on_the_results": {"notes": ["By Löwdin's projections, Cl1's p orbital along the axis of Vzz holds 1.69 electrons, and the two across it 1.88 each on average; Cl2's p orbital along the axis of Vzz holds 1.71 electrons, and the two across it 1.91 each on average; Cl3's p orbital along the axis of Vzz holds 1.72 electrons, and the two across it 1.86 each on average. These counts move charge from anions to cations, so they compare only between sites with like neighbours, and to about 0.03 electron. In our tests such counts followed large changes of a gradient, but not always those of about 10%."]}, "run_times": {"this_property": ["r²SCAN+rVV10 single point with electric field gradients (14 atoms, 120 k-points): 5 s on 16 vCPUs (AMD EPYC).", "r²SCAN+rVV10 single point (14 atoms, 120 k-points): 11 s on 16 vCPUs (Intel Xeon).", "Together these used 4.3 vCPU-minutes."]}}